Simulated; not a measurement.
{"film": "NiAl", "face": "NiAl(110)", "precursor": "Ni(CO)4", "co_reactants": ["AlI3", "H2"], "about": "A calculated cycle of thermal atomic layer deposition (ALD), in growth on one face of the film itself, so it says nothing of nucleation on another material. Its values are calculated, and use a measurement only where they say so. The precursor and the process may never have been tried, and volatility wasn't calculated. * marks an adsorbed species, (g) a gas and (s) a solid. Formulas show which atoms are joined, and no multiple bonds.", "caveat": "In rev-vdW-DF2's tests of this slab with Cl, CO and an adatom, a finer k-mesh than the energies' moved an energy of adsorption by up to 0.02 eV (1.2%), a wider cell (where the site was the same) by 0.01 eV (1.1%), and more held layers by 0.04 eV (2.9%), where the percentages are of those energies' mean size.", "series": ["Thermal ALD on NiAl(110) with AlI3 and then H2, in which the metal's precursor changes", "Thermal ALD on NiAl(110) from Ni(CO)4, in which the co-reactant changes", "Thermal ALD from Ni(CO)4 and AlI3 and then H2, in which the film or its face changes"], "conditions": "Ni(CO)4 at 10 Pa for 2 s, then AlI3 at 100 Pa for 10 s, then H2 at 100 Pa for 10 s, each followed by 5 s in vacuum. Single AlI3 units are in equilibrium with larger molecules, which are taken to land as such units with no barrier.", "method": {"slab": "The slab was cut from the crystal at rev-vdW-DF2's lattice (a = 2.881 Å), and is 6.2 Å thick, with its lowest 50% of atoms held and Al and Ni outermost. In rev-vdW-DF2 it had the lowest surface energy of 8 endings of 5 low-index faces that aren't polar, each in its smallest cell, at chemical potentials midway between those of the film's equilibria with its two neighbouring solids.", "dft": "Plane-wave PAW DFT in our DFT code. Each adsorbed fragment and each step was calculated alone on a slab about 11 to 14 Å wide. Learned potentials proposed poses and paths, and rev-vdW-DF2 gave the structures and the adsorbates' harmonic vibrations. r²SCAN+rVV10, optB88-vdW and RPBE are single points on those. optB88-vdW is close kin to rev-vdW-DF2, so their agreement shows little. RPBE has no dispersion, and can leave a molecule unbound on those structures, which acts as a false barrier to its landing, so its kinetics means little for bulky precursors.", "network": "The steps were listed by rule: the loss of each ligand, the scissions of small fragments, chosen transfers of H and of ligands, and the ways to volatile products. A step outside that list may be faster. A metal complex or silane that any of our cycles doses is taken only in the pose in which it lands, even where a step makes it on the face. Some have a form that is lower by 0.2 to about 2 eV, so such a step can be far too slow. No step here joins C* to C2*, which can matter. The co-reactant by itself runs on all this cycle's steps, which depend on the precursor's ligands, so its own deposit, and whether growth counts as self-limited, can differ greatly between cycles on one face.", "rates": "Harmonic transition-state theory, on the adsorbates' own modes less a saddle's lowest, with those under 50 cm⁻¹ raised to that, and ideal gases with their full entropy. There's no tunnelling, and equivalent paths count once. Diffusion and a molecule's landing in its adsorbed state are assumed to have no barrier. An atom joins or leaves a solid, with no barrier, as a bare adatom. On a flat face a lone one usually lies well above the solid, so the last ligand may leave more easily at a real step or island. A metal atom can also do so with one of the face's O, as at a kink, and in a further run with one halogen. Either can give etching, which may or may not be real. Where DFT's layers of a compound film's own elements, or of Al or Zn, gather into islands, atoms also pass straight between those and the solids, which can speed etching as well as growth, though a step's values are a lone adatom's. Other atoms first have to leave theirs.", "simulation": "Our own mean-field rate equations, with 15 sites a nm² and nothing fitted to measurements, ran from the clean face for up to 100 cycles. Residues can go on building up for thousands, so even a growth that isn't marked as still changing may later fall, or stop. By-products never return, one with a metal, Si or B but no C or H leaves no faster than its vapour pressure in that functional allows (where it isn't also a reactant, and the calculated solids and 100 Pa of O2 can make it up; RPBE's is often many powers of ten above the others', and can give false etching), and the face keeps its structure. In a cycle, residues stay on top and block the face, and a solid that their chemical potentials favour is only noted. The precursor was also run by itself, on the steps that all its cycles on this face share, and once more with its metal's carbides, nitrides, oxides and phosphides free to grow and one atomic layer of the film within reach. Any carbon of its own can also become graphite, with no barrier, in a third such run, and in no other. In those three its own O, and its N except on a nitride, are crowded as its other fragments are. No other solid has a surface of its own, so the model can miss the growth of an oxide that ends a real window. The cycles ended sooner only where they repeated exactly, or were very slow to integrate. Any others are marked as still changing if their deposit varied by over 5% plus 0.005 atoms a nm² in the last 30, unless they swing. A swing's mean can depend on the time steps. The metal and each calculated compound of the film's two elements can grow, with no barrier to nucleation or to mixing, though a bare metal atom reaches a compound only through its pure solid, and one atomic layer of the earlier film can react in each cycle, or in the whole of a reactant's run by itself. Many windows rest on that depth. Bare foreign adatoms that are under 1e-20 a site name no solid, unless the face also holds islands of them, or bare carbon chains.", "crowding": "A fragment's binding weakens as in DFT's layers of it, or of one with the same two or more atoms other than H, and steeply beyond the densest, which a small cell can make too sharp for a large ligand. Any other, and NH3, is raised by the layer's spreading pressure times its van der Waals footprint, and if it's volatile by at most its binding. Any attraction in DFT's layers is left out, unless single atoms gather into islands. A gas with a calculated vapour pressure counts as volatile above 1e-4 Pa, a sharp switch that can itself start or stop the growth. Only this cycle's own layers lend their curves, so another cycle on this face may crowd the same fragment differently. A molecule that may lie on top of the layer takes almost no room, so one that evaporates slowly can pile up past a layer. A metal complex's saddle is raised as its reactants are, and any other by the mean of its two sides. There are no hydrogen bonds between unlike species, so NH3 and H2O are hindered too much. In 5678 of our rev-vdW-DF2 calculations of a fragment or a saddle in a layer of another, made after this rule was chosen, the mean rise was 0.52 eV, and 0.80 eV by this rule, whose mean error was 0.50 eV (77% of the rises' mean size). 40% of those layers were of O, CO, Cl or F, and 75% on pure metals. A full layer can jam, since a step's products need their whole size in it, which can give a false lack of growth. Growth can be very sensitive to those sizes: making one residue 7% smaller cut one cycle's a hundredfold, and giving fragments that differ only in H their own sizes, in place of one, moved some onsets by over 200 K, in several functionals alike. The model also assumes that H crowds only H, that bare metal atoms crowd only each other, that a co-reactant's own O, N, halogen, Si, B, Al or Zn species crowd only each other (but for O beside a halide or oxide precursor), and that all the rest crowd each other. In DFT's layers those groups do crowd each other. The assumption stands in for a real layer's defects and for reactions on top of it, so the groups' amounts can add up to more than a real face holds. One further run has a single group."}, "checks_against_measurements": ["This model missed our pass mark against published processes (70% of each outcome right, and temperatures within 50 K, better than guessing their median and 75% in order). So did an earlier version, whose cases guided its changes. It ran at its own doses, on flat faces, and is fitted to no case, but wasn't built blind to any. Growth counted, self-limited or not, at any temperature that the paper tried, unless one foreign solid stayed favoured. The figures are rev-vdW-DF2's. Its new cases are too few for a pass. Of 6 processes that grew the metal, it grew it in 3, but all of those are just old cases with one more dose. In 6 that grew an oxide or a nitride, it grew no metal, but nothing else either. For 7 precursors, its temperatures of decomposition were a mean 219 K from the published ones (42% of the absolute temperature; +162 K with its sign), or 120 K (23%; +40 K) if their carbon can become graphite, against 85 K for guessing their median. Many of the published ones are only upper bounds, and one is disputed. On the old cases, which are no test of the changes, it grew the metal in 19 of the 24 that did (RPBE in 4, and rev-vdW-DF2 in 2 if every adsorbate crowds every other), and wrongly in 3 of the 11 that didn't. It was off by 78 K (16%; +58 K) in 18 lowest reported temperatures of growth, against 47 K for guessing, and by 267 K (50%; +255 K) in 8 of decomposition, or 126 K (24%; +37 K) with graphite, against 86 K. Temperatures outside 50 to 650 °C count as those ends, and without graphite 9 of the 15 precursors didn't decompose below 650 °C. Most of the processes that grew the metal burn the ligands of Ru, Rh or Ir, and none confirms the model's growth from a chloride, or of a silicide or an aluminide.", "Against the tabulated enthalpies of 26 whole reactions of 12 precursors (halides, carbonyls and RuO₄), for each molecule of precursor, the mean absolute error was 1.57 eV (47% of the mean size) in rev-vdW-DF2, 1.59 (47%) in r²SCAN+rVV10, 1.94 (57%) in optB88-vdW and 1.76 (52%) in RPBE. Every one was too far uphill in every method, so the methods' spread doesn't show this error. VASP repeated three of them in all but RPBE, and was a further 0.05 to 0.36 eV uphill (2% to 13% of the error). In rev-vdW-DF2, 93 differences between them of over 0.3 eV (5.1 on average) were 15% off, and 95% had the right sign. So rev-vdW-DF2 missed our pass mark (0.5 eV and 15%). For 3 that burn two precursors' ligands, the mean absolute error was 5.53 eV (8.9% of the mean size) in rev-vdW-DF2, 4.46 (7.1%) in r²SCAN+rVV10, 5.67 (9.1%) in optB88-vdW and 4.88 (7.8%) in RPBE. So rev-vdW-DF2 missed our pass mark (the same).", "Against 15 barriers of small molecules on Ru, Rh, Ir and NiAl, derived from measurements (three are those of functionals that match molecular beams, one of them RPBE), the mean absolute error was 0.41 eV (46% of the mean size) in rev-vdW-DF2, 0.50 (55%) in r²SCAN+rVV10, 0.35 (39%) in optB88-vdW and 0.16 (18%) in RPBE. On average rev-vdW-DF2 put the 7 from the gas 0.56 eV (77%) too low, the 5 splittings on the surface 0.29 eV (31%) too low and the 3 recombinations 0.28 eV (22%) too high. In rev-vdW-DF2, 29 differences between them of over 0.2 eV (0.87 on average) were 58% off, and 86% had the right sign. So rev-vdW-DF2 missed our pass mark (0.2 eV and 25%, with differences under 50% off and 85% right in sign). RPBE met it. Trends between faces are barely tested. No measured case had a halogen, a precursor or a large ligand, or was on Mo or a silicide.", "Against 9 binding energies of H, O and small molecules on Ru, Rh and Ir, derived from measurements, the mean absolute error was 0.33 eV (29% of the mean size) in rev-vdW-DF2, 0.49 (43%) in r²SCAN+rVV10, 0.33 (29%) in optB88-vdW and 0.29 (25%) in RPBE. In rev-vdW-DF2, all of them were too strong. RPBE's error is mostly that of NH₃ and two alkanes, which it binds too weakly or not at all. In rev-vdW-DF2, 7 differences between them of over 0.2 eV (0.61 on average) were 25% off, and 100% had the right sign. So rev-vdW-DF2 missed our pass mark (0.2 eV and 25%, with differences under 50% off and 85% right in sign). Trends between faces are barely tested. No measured case had a halogen, a precursor or a large ligand, or was on Mo or a compound."], "this_network": {"fragments": 52, "steps": {"with a saddle": 70, "with no saddle on their lowest proposed path": 3, "with an estimated top": 1, "dropped, since a fragment of theirs falls apart by itself": 2}, "layers": 13}, "how_steps_are_given": "Each functional's list is the reaction energy and the barrier (electronic, in eV), and log10 of the rate constant per second at 200, 300 and 400 °C. All are for the bare face, and count from reactants that lie apart, so crowding changes them. A rate is the constant times each reactant's coverage, and a landing's is for one site at its dose's pressure. The bonds and the prefactor are rev-vdW-DF2's, and the prefactor goes with the electronic barrier at 300 °C. The lists of fastest steps rank only scissions, chosen transfers and desorption, and not additions or most other reverse steps, which may be faster.", "cycle": {"simulation": "rev-vdW-DF2's at 50 °C", "outcome": "unlimited growth, off the film's composition, with solid C favoured", "its last cycle's balance for each Ni atom, to two figures, without traces but with side reactions, which an endless supply of gas can make huge": "Ni(CO)4(g) → Ni(s) + 4 CO(g)", "route": "One closed route along that cycle's net flows, for one unit of Ni. Others run beside it, so its net reaction needn't be the balance. On balance this route takes up no AlI3 and H2.", "net": {"reaction": "Ni(CO)4(g) → Ni(s) + 4 CO(g)", "electronic energy, and free energy at 200, 300 and 400 °C with each gas at 1 bar, in eV": {"rev-vdW-DF2": [2.85, 0.69, 0.28, -0.12], "r²SCAN+rVV10": [2.96, 0.81, 0.4, 0.0], "optB88-vdW": [2.76, 0.6, 0.19, -0.21], "RPBE": [2.65, 0.5, 0.09, -0.31]}, "agreement": "The functionals agree on the sign at 300 °C, where they differ by up to 0.31 eV, or 129% of its mean size.", "by_other_methods": {"about": "Enthalpy at 298 K, partly from measurement. The gases and the solid's free atoms are in each method, in Gaussians, with rev-vdW-DF2's vibrations. The atoms condense by their elements' measured enthalpies of sublimation (CRC Handbook, 2000), and a compound forms from its elements in rev-vdW-DF2. It has no spin–orbit coupling, whose lowering of a heavy atom would put deposition further downhill. No rate or simulation uses it. Against the tabulated enthalpies of 12 reductions of gaseous halides and oxides by H₂, the mean absolute error was 0.46 eV (20% of the mean size) in ωB97M-V, 0.55 (23%) in ωB97M(2) and 0.35 (15%) in CCSD(T). So ωB97M-V missed our pass mark (0.5 eV and 15%). On the 26 reactions by which the slabs' methods were checked, the mean absolute error was 0.72 eV (21% of the mean size) in ωB97M-V, 0.85 (25%) in ωB97M(2) and 0.32 (9.4%) in CCSD(T). On the 3 that burn ligands, the mean absolute error was 1.68 eV (2.7% of the mean size) in ωB97M-V, 1.68 (2.7%) in ωB97M(2) and 0.32 (2.1%) in CCSD(T) (on the 1 that gave a value). No scored case had Rh or Ir. The double hybrid ωB97M(2) can break down on Ni and Co complexes: it gives 4.0 eV for Ni(CO)4 → Ni + 4 CO, over twice CCSD(T)'s 1.9. No scored case had Co.", "enthalpy_at_25_°C_eV": {"CCSD(T)": 1.86, "ωB97M-V": 0.74, "ωB97M(2)": 4.01}}}, "doses": [{"dose": "Ni(CO)4", "sum": "Ni(CO)4(g) → Ni(s) + 4 CO(g)", "steps": [{"step": "Ni(CO)4(g) → Ni(CO)4*", "rev-vdW-DF2": [-1.73, 0.0, 3.8, 3.7, 3.7], "r²SCAN+rVV10": [-2.12, 0.0, 3.8, 3.7, 3.7], "optB88-vdW": [-1.66, 0.0, 3.8, 3.7, 3.7], "RPBE": [-0.4, 0.0, 3.2, 2.7, 2.3]}, {"step": "Ni(CO)4* → Ni(CO)3* + CO*", "note": "Its lowest proposed path had no saddle. Any further barrier is the height of a pose on that path over the lowest one.", "rev-vdW-DF2": [-0.43, 0.0, 13.0, 13.1, 13.1], "r²SCAN+rVV10": [-0.44, 0.0, 13.0, 13.1, 13.1], "optB88-vdW": [-0.4, 0.0, 13.0, 13.1, 13.1], "RPBE": [-0.5, 0.0, 13.0, 13.1, 13.1], "log10_prefactor": 13.1}, {"step": "Ni(CO)3* → Ni(CO)2* + CO*", "rev-vdW-DF2": [-0.02, 0.28, 9.8, 10.3, 10.7], "r²SCAN+rVV10": [0.02, 0.28, 9.7, 10.2, 10.6], "optB88-vdW": [-0.04, 0.28, 9.8, 10.3, 10.6], "RPBE": [-0.12, 0.29, 9.7, 10.2, 10.6], "bonds_at_the_saddle": "Ni–C 2.75 Å", "log10_prefactor": 12.7}, {"step": "Ni(CO)2* → Ni(CO)* + CO*", "rev-vdW-DF2": [0.39, 0.53, 7.2, 8.2, 8.9], "r²SCAN+rVV10": [0.39, 0.55, 7.0, 8.0, 8.8], "optB88-vdW": [0.38, 0.51, 7.5, 8.4, 9.1], "RPBE": [0.28, 0.47, 7.9, 8.8, 9.4], "bonds_at_the_saddle": "Ni–C 2.50 Å", "log10_prefactor": 12.9}, {"step": "Ni(CO)* → Ni* + CO*", "rev-vdW-DF2": [0.45, 0.68, 5.1, 6.3, 7.2], "r²SCAN+rVV10": [0.44, 0.65, 5.4, 6.6, 7.4], "optB88-vdW": [0.48, 0.73, 4.5, 5.9, 6.8], "RPBE": [0.55, 0.85, 3.2, 4.8, 5.9], "bonds_at_the_saddle": "Ni–C 2.75 Å", "log10_prefactor": 12.3}, {"step": "CO* → CO(g)", "times": "4", "rev-vdW-DF2": [1.29, 1.29, 2.7, 4.9, 6.4], "r²SCAN+rVV10": [1.47, 1.47, 0.7, 3.3, 5.0], "optB88-vdW": [1.23, 1.23, 3.2, 5.3, 6.8], "RPBE": [0.92, 0.92, 6.5, 8.0, 9.1], "log10_prefactor": 16.2}, {"step": "Ni* → Ni(s)", "reaction_energy_eV": {"rev-vdW-DF2": -0.96, "r²SCAN+rVV10": -1.2, "optB88-vdW": -0.92, "RPBE": -0.87}}]}]}, "competing_reactions": {"fastest_steps_of_each_reactant_and_ligand": {"Ni(CO)4*": [{"step": "Ni(CO)4* → Ni(CO)3* + CO*", "values": "as above"}, {"step": "Ni(CO)4* → Ni(CO)4(g)", "rev-vdW-DF2": [1.73, 1.73, -0.6, 2.5, 4.6], "r²SCAN+rVV10": [2.12, 2.12, -4.8, -1.0, 1.6], "optB88-vdW": [1.66, 1.66, 0.1, 3.0, 5.1], "RPBE": [0.4, 0.4, 13.0, 13.1, 13.1], "log10_prefactor": 17.7}], "AlI3*": [{"step": "AlI3* → AlI2* + I*", "rev-vdW-DF2": [-0.26, 0.0, 13.0, 13.1, 13.1], "r²SCAN+rVV10": [-0.41, 0.0, 13.0, 13.1, 13.1], "optB88-vdW": [-0.18, 0.0, 12.9, 12.8, 12.7], "RPBE": [-0.27, 0.0, 13.0, 13.1, 13.0], "bonds_at_the_saddle": "Al–I 4.35 Å", "log10_prefactor": 13.1}, {"step": "AlI3* → AlI3(g)", "rev-vdW-DF2": [2.06, 2.06, -4.2, -0.6, 1.9], "r²SCAN+rVV10": [2.22, 2.22, -5.9, -2.0, 0.7], "optB88-vdW": [2.06, 2.06, -4.2, -0.6, 1.9], "RPBE": [0.83, 0.83, 8.9, 10.2, 11.1], "log10_prefactor": 17.5}], "H2*": [{"step": "H2* → H2(g)", "rev-vdW-DF2": [0.04, 0.04, 11.8, 11.7, 11.6], "r²SCAN+rVV10": [0.04, 0.04, 11.8, 11.7, 11.6], "optB88-vdW": [0.05, 0.05, 11.6, 11.6, 11.5], "RPBE": [-0.01, 0.0, 12.3, 12.1, 11.9], "log10_prefactor": 12.0}, {"step": "H2* → 2 H*", "note": "Its top is the highest of several saddles.", "rev-vdW-DF2": [-0.57, 0.21, 8.8, 9.0, 9.2], "r²SCAN+rVV10": [-0.86, 0.01, 10.9, 10.8, 10.7], "optB88-vdW": [-0.44, 0.33, 7.5, 8.0, 8.3], "RPBE": [-0.36, 0.38, 6.9, 7.5, 7.9], "bonds_at_the_saddle": "H–H 1.26 Å", "log10_prefactor": 10.9}], "CO*": [{"step": "CO* → CO(g)", "values": "as above"}, {"step": "CO* → C* + O*", "rev-vdW-DF2": [-0.24, 1.56, -4.3, -1.5, 0.4], "r²SCAN+rVV10": [-0.36, 1.58, -4.5, -1.7, 0.3], "optB88-vdW": [-0.36, 1.53, -4.0, -1.3, 0.7], "RPBE": [0.26, 2.04, -9.4, -5.7, -3.1], "bonds_at_the_saddle": "C–O 1.81 Å", "log10_prefactor": 12.2}]}, "the_precursor_alone": {"about": "One dose and purge of the precursor on the clean face at 400 °C, in rev-vdW-DF2's simulation.", "gases_given_off_less_taken_up_per_nm2": {"CO(g)": 620000, "Ni(CO)4(g)": -160000, "CO2(g)": 0.017}, "left_on_each_nm2": {"Ni*": 1.7, "O*": 0.59, "C2*": 0.23, "C*": 0.16}, "one_of_its_routes": "Ni(CO)4(g) → Ni(s) + 4 CO(g)", "steps": [{"step": "Ni(CO)4(g) → Ni(CO)4*", "values": "as above"}, {"step": "Ni(CO)4* → Ni(CO)3* + CO*", "values": "as above"}, {"step": "Ni(CO)3* → Ni(CO)2* + CO*", "values": "as above"}, {"step": "Ni(CO)2* → Ni(CO)* + CO*", "values": "as above"}, {"step": "Ni(CO)* → Ni* + CO*", "values": "as above"}, {"step": "CO* → CO(g)", "times": "4", "values": "as above"}, {"step": "Ni* → Ni(s)", "values": "as above"}]}, "by_thermodynamics": {"about": "Each reactant's most favourable overall reaction by itself or with the film, whatever its rate, among the calculated solids and this network's gases, by rev-vdW-DF2's free energy at 300 °C.", "Ni(CO)4": {"reaction": "49/6 NiAl(s) + Ni(CO)4(g) → 11/6 Ni5Al3(s) + 4/3 Al2O3(s) + 4 C(s)", "electronic energy, and free energy at 200, 300 and 400 °C with each gas at 1 bar, in eV": {"rev-vdW-DF2": [-13.51, -11.48, -11.09, -10.68], "r²SCAN+rVV10": [-14.37, -12.34, -11.94, -11.54], "optB88-vdW": [-14.27, -12.24, -11.84, -11.44], "RPBE": [-9.69, -7.66, -7.27, -6.86]}, "agreement": "The functionals agree on the sign at 300 °C, where they differ by up to 4.67 eV, or 44% of its mean size."}, "AlI3": "none", "H2": "none"}, "decomposition_in_the_gas": {"method": "Single points in Gaussian bases in our DFT code, on PBE0-D3(BJ) structures, for the single steps that a search with the learned potential OrbMol-v2 found likeliest. Saddles have transition-state theory's rates, and bonds that break without one a ceiling, from rejoining at every collision. The rates are for 10 Pa of the vapour in 100 Pa of N2, and are forward ones alone, so less is lost where the products rejoin. Surfaces, chains and routes of several steps aren't counted, and can be far faster. Against 5 measured rates of silanes' and aluminium alkyls' eliminations at high pressure, the rates were off by a mean factor of 18.1 in ωB97M-V, 19.8 in PBE0-D3(BJ) and 86.0 in r²SCAN-D4. As free-energy barriers, in ωB97M-V, 8 differences between them of over 0.2 eV (0.68 on average) were 29% off, and 100% had the right sign. So ωB97M-V missed our pass mark (tenfold, with differences under 50% off and 85% right in sign). No transition metal's rate was checked, nor the slowing at low pressure. These rates aren't in the simulation.", "Ni(CO)4": {"fastest_at_400_°C": "Ni(CO)4 → Ni(CO)3 + CO", "doubts": ["Some of these results are doubtful; see the notes after them."], "log10 of a ceiling on the calculated channels' forward rate per second at 200, 300 and 400 °C": {"ωB97M-V": [4.4, 5.4, 6.0], "PBE0-D3(BJ)": [3.4, 4.7, 5.5], "r²SCAN-D4": [1.8, 3.6, 4.7], "ωB97M(2)": [0.3, 2.5, 3.9], "CCSD(T)": [2.6, 4.2, 5.1]}, "notes_on_the_results": {"doubts": ["ωB97M-V's energy of Ni(CO)4 → Ni(CO)3 + CO is 29 kJ/mol below CCSD(T)'s 131 (both electronic), so the main value is unsure."]}}, "AlI3": {"fastest_at_400_°C": "AlI3 → AlI2 + I", "log10 of a ceiling on the calculated channels' forward rate per second at 200, 300 and 400 °C": {"ωB97M-V": [-21.0, -15.3, -11.3], "PBE0-D3(BJ)": [-20.9, -15.2, -11.2], "r²SCAN-D4": [-20.4, -14.8, -10.9], "ωB97M(2)": [-22.0, -16.1, -12.0], "CCSD(T)": [-21.9, -16.1, -12.0]}, "notes_on_the_results": {"doubts": ["The splitting of Al2I6 isn't counted as decomposition. In ωB97M-V, 14.1% of the formula units in 10 Pa are single AlI3 at 100 °C, and 100% at 400 °C. The total lacks their reactions with each other, and the oligomers' own channels."]}}, "H2": {"fastest_at_400_°C": "H2 → 2 H", "log10 of a ceiling on the calculated channels' forward rate per second at 200, 300 and 400 °C": {"ωB97M-V": [-39.8, -31.6, -25.8], "PBE0-D3(BJ)": [-38.0, -30.1, -24.5], "r²SCAN-D4": [-39.4, -31.3, -25.6], "ωB97M(2)": [-39.8, -31.6, -25.8], "CCSD(T)": [-40.2, -31.9, -26.1]}}}}, "simulated_growth": {"about": "Simulated every 25 °C. Growth is the metal's atoms a nm² in the last cycle, and counts from 0.15. It's unlimited, as in chemical vapour deposition, if it's over 30 or if a dose of the precursor by itself still deposits over a quarter as much after 200 to 1,900 s of it, on the shared steps, which lack any traps or routes that this cycle's add. That deposit may then still be changing, by tenfold or more. What one reactant deposits otherwise is named at about that share, and etching is a net loss of the metal. Such rates assume an endless supply of gas. Self-limited growth needn't be saturated, since the cycle may clear the residues that stop a reactant by itself. A window is where growth is self-limited, the metal's share of the deposit is within 9 at.% of the film's, the precursor doesn't go on depositing with its residues, and no foreign solid is named. One is named only if it's favoured at the end of every dose (in unlimited growth, of the precursor's), among the elements and the incomplete set of compounds, nearly all binary, that were calculated. The face also has to hold over one atom a nm² of each of its foreign elements, even if only in whole ligands, so a solid may be favoured within a window too. Of several, the one that gains most for each of its atoms is named, though another may be more stable. All four functionals put every checked deposition from a halide, a carbonyl or RuO4 too far uphill, by about half of its enthalpy's mean size, so a lack of growth, or etching, may be false even where they agree.", "doubt": "Any metal from the precursor by itself grows at this compound face's rates, though it would soon cover the face, so such growth may be false. The precursor's carbon has no sink in the model's main runs, so any that stays shuts the face, and limits the growth by assumption. A lack of deposition by the precursor alone, or a window's upper end, is therefore no sign that it's stable. In the other limit, if its carbon can also become graphite with no barrier, which may be too easy, the precursor alone first goes on depositing at 50 °C in rev-vdW-DF2. Only bare C atoms and chains become graphite, so any other fragments can jam the face, and delay that by over 100 K.", "rev-vdW-DF2": {"outcomes": {"50 to 325 °C": "unlimited growth, off the film's composition, with solid C favoured", "350 to 525 °C": "unlimited growth, off the film's composition, with solid Al2O3 favoured", "550 to 650 °C": "unlimited growth, off the film's composition, with solid C favoured"}, "°C": [100, 150, 200, 250, 300, 350, 400], "Ni in a cycle": [15, 410, 6800, 63000, 170000, 160000, 160000], "Al in a cycle": [0, 0.0053, 0.049, 0.65, 5.4, 32, 160], "Ni from the precursor alone, with no sink for its carbon": [14, 410, 6800, 63000, 170000, 160000, 160000], "Ni from the precursor alone, if its residues can form solids, and its carbon graphite, with no barrier": [14, 410, 6800, 63000, 170000, 160000, 160000], "C left in broken ligands by its first dose": [0, 0, 0, 0, 0, 0.34, 0.61]}, "r²SCAN+rVV10": {"outcomes": {"50 °C": "no growth of NiAl, with solid Al2O3 favoured", "75 to 375 °C": "unlimited growth, off the film's composition, with solid C favoured", "400 to 525 °C": "unlimited growth, off the film's composition, with solid Al2O3 favoured", "550 to 650 °C": "unlimited growth, off the film's composition, with solid C favoured"}, "°C": [100, 150, 200, 250, 300, 350, 400], "Ni in a cycle": [4.0, 72, 1400, 15000, 100000, 160000, 160000], "Al in a cycle": [0, 0, 0, 0.026, 0.28, 2.3, 12], "Ni from the precursor alone, with no sink for its carbon": [2.5, 72, 1400, 15000, 100000, 160000, 160000], "Ni from the precursor alone, if its residues can form solids, and its carbon graphite, with no barrier": [2.5, 72, 1400, 15000, 100000, 160000, 160000], "C left in broken ligands by its first dose": [0, 0, 0, 0, 0, 0.044, 1.4], "at_50_°C_where_the_cycles_give_no_growth": {"left_on_each_nm2": {"I*": 6.4, "Ni(CO)2*": 2.6, "H*": 1.1, "Ni(CO)3*": 1.1}, "most_limiting_step": "CO* → CO(g), in the dose and purge of Ni(CO)4. Its barrier on the bare face is 1.47 eV. Made ten times faster both ways, it raises the growth a few cycles later from 0.039 to 0.18, the most of 4 tried that pile up no residue. Over the last 20 of 200 more cycles the mean growth is 0.18 with that haste, and 0.039 without."}}, "optB88-vdW": {"outcomes": {"50 to 325 °C": "unlimited growth, off the film's composition, with solid C favoured", "350 to 600 °C": "unlimited growth, off the film's composition, with solid Al2O3 favoured", "625 to 650 °C": "unlimited growth, off the film's composition, with solid C favoured"}, "°C": [100, 150, 200, 250, 300, 350, 400], "Ni in a cycle": [19, 520, 8400, 74000, 170000, 160000, 160000], "Al in a cycle": [0, 0.0054, 0.038, 0.49, 3.4, 19, 98], "Ni from the precursor alone, with no sink for its carbon": [18, 520, 8400, 74000, 170000, 160000, 160000], "Ni from the precursor alone, if its residues can form solids, and its carbon graphite, with no barrier": [18, 520, 8400, 74000, 170000, 160000, 160000], "C left in broken ligands by its first dose": [0, 0, 0, 0, 0, 0.24, 0.41]}, "RPBE": {"outcomes": {"50 °C": "unlimited growth, off the film's composition, with solid C favoured", "75 to 650 °C": "unlimited growth, off the film's composition"}, "°C": [100, 150, 200, 250, 300, 350, 400], "Ni in a cycle": [52, 890, 4600, 8100, 6400, 4200, 3000], "Al in a cycle": [0, 0, 0.018, 0.21, 1.8, 8.5, 42], "Ni from the precursor alone, with no sink for its carbon": [52, 890, 4600, 8100, 6400, 4200, 3000], "Ni from the precursor alone, if its residues can form solids, and its carbon graphite, with no barrier": [52, 890, 4600, 8100, 6400, 4200, 3000], "C left in broken ligands by its first dose": [0, 0, 0, 0, 0, 0, 0]}, "rev-vdW-DF2, if every adsorbate crowds every other": {"50 to 75 °C": "no growth of NiAl", "100 to 350 °C": "unlimited growth, off the film's composition", "375 to 575 °C": "unlimited growth, off the film's composition, with solid Al2O3 favoured", "600 to 625 °C": "unlimited growth, off the film's composition, with solid C favoured", "650 °C": "unlimited growth, off the film's composition"}, "rev-vdW-DF2, if a metal atom can join or leave the film with one halogen, as at a kink": {"50 to 325 °C": "unlimited growth, off the film's composition, with solid C favoured", "350 to 525 °C": "unlimited growth, off the film's composition, with solid Al2O3 favoured", "550 to 650 °C": "unlimited growth, off the film's composition, with solid C favoured"}}, "one_simulated_cycle": {"about": "Cycle 100 of rev-vdW-DF2's simulation at 50 °C, on each nm². Only the largest amounts are given.", "doses": [{"dose": "Ni(CO)4", "gases_given_off_less_taken_up": {"CO(g)": 1.2, "Ni(CO)4(g)": -0.32, "H2(g)": 0.018}, "left_after_its_purge": {"I*": 6.4, "Ni(CO)2*": 3.9, "Ni*": 0.077, "CO*": 0.063}, "change_in_solids": {"Ni(s)": 0.14}}, {"dose": "AlI3", "gases_given_off_less_taken_up": {"CO(g)": 0.032, "H2(g)": 0.0068}, "left_after_its_purge": {"I*": 6.4, "Ni(CO)2*": 3.8, "CO*": 0.21, "Ni*": 0.077}, "change_in_solids": {"Ni(s)": 0.094}}, {"dose": "H2", "gases_given_off_less_taken_up": {"CO(g)": 0.03, "H2(g)": -0.025}, "left_after_its_purge": {"I*": 6.4, "Ni(CO)2*": 3.7, "CO*": 0.33, "Ni*": 0.077, "H*": 0.06, "Ni(CO)3*": 0.051}, "change_in_solids": {"Ni(s)": 0.077}}]}, "simulated_window_up_to_400_°C": {"rev-vdW-DF2": "none", "r²SCAN+rVV10": "none", "optB88-vdW": "none", "RPBE": "none", "agreement": "No functional has one.", "rev-vdW-DF2, if every adsorbate crowds every other": "none", "rev-vdW-DF2, if a metal atom can join or leave the film with one halogen, as at a kink": "none"}}